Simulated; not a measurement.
{"formula": "ZnTiSn(PO4)3", "space_group": "R3c", "property": "orbital make-up of the electronic states", "method": {"name": "r²SCAN+U (U = 1.4 eV on Ti), with Löwdin's projections of the states", "program": "our DFT code", "known_error": "In our tests on eleven compounds of Cr to Ni, VASP's U, which acts on other orbitals than our DFT code's, gave the d states 1 to 9 points more of the valence edge, in one made the lowest empty state another band's, and moved the d states' centre up by up to 0.4 eV and the anion's p down by up to 0.6 in the five where those were compared, while another choice of orbitals often changes a share by 10 to 60% of itself."}, "notes": ["Our DFT code projects the states on free atoms' orbitals, made orthogonal by Löwdin's method, and our own script averages over energy, so counts and shares are approximate.", "A shell's centre is the mean energy of the middle 80% of its filled states, over all its element's atoms, and its marks are the means around their 10% and 90% points. Its count includes its share of the bonds, so a formally empty shell has one too.", "In our tests against measurement (in arXiv:1505.05245 and arXiv:2007.11150), r²SCAN put the d states of Zn and Cd 1.6 to 3.2 eV too high.", "Energies are from the valence-band top, and states are counted down to −12 eV, or −17 for Zn 3d and Sn 5s. A shell may have gaps between its marks, so its centre is a mean and needn't be a level. Weight in a distant band can pull a mark far out, and the centre too.", "The U lowers the filled states of the shell that it acts on and raises the empty ones, so these figures depend on its size.", "The shares of the highest filled and the lowest empty state are means over any states that are degenerate with them. Those within 0.3 eV can differ, since a flatter band nearby can outweigh that state.", "These states are calculated without spin–orbit coupling, which would split Sn 5p.", "The remaining notes are on the crystal's structure and ground state.", "r²SCAN+U can choose the wrong magnetic order, or give one to a crystal that really has none.", "A U can give moments to a compound with one d electron that really has none, as it does the metal SrVO₃, and VO₂, whose ions really pair."], "caution": "Some of these results are doubtful; see the notes after them.", "structure": {"cell": {"a": 8.685, "c": 20.749}, "sites": [["Zn", "6a", 0, 0, -0.001], ["Ti", "6a", 0, 0, 0.1386], ["Sn", "6a", 0, 0, 0.3508], ["P", "18b", -0.0009, 0.2975, 0.2436], ["O", "18b", 0.0011, 0.2028, 0.3055], ["O", "18b", 0.0128, 0.179, 0.9195], ["O", "18b", 0.1399, 0.4605, 0.8507], ["O", "18b", 0.1644, 0.4836, 0.237]], "relaxed_in": "r²SCAN+U (U = 1.4 eV on Ti)", "starting_structure": "a calculated one from the Materials Project"}, "values": {"filled_shells": {"Zn 3d": {"electrons_per_atom": 10.0, "centre_eV": -7.26, "lower_mark_eV": -8.4, "upper_mark_eV": -5.9}, "Ti 3d": {"electrons_per_atom": 2.1, "centre_eV": -3.5, "lower_mark_eV": -8.6, "upper_mark_eV": 0.0}, "Sn 5s": {"electrons_per_atom": 0.6, "centre_eV": -11.16, "lower_mark_eV": -12.7, "upper_mark_eV": -6.8}, "Sn 5p": {"electrons_per_atom": 0.9, "centre_eV": -8.5, "lower_mark_eV": -11.2, "upper_mark_eV": -5.2}, "P 3p": {"electrons_per_atom": 1.0, "centre_eV": -7.8, "lower_mark_eV": -9.4, "upper_mark_eV": -5.2}, "O 2p": {"electrons_per_atom": 5.0, "centre_eV": -5.53, "lower_mark_eV": -9.2, "upper_mark_eV": -3.3}}, "shares_within_0.3_eV_of_the_valence_band_top_percent": {"Ti 3d": 84, "O 2p": 11, "P 3p": 1, "the rest": 4}, "shares_within_0.3_eV_of_the_conduction_band_bottom_percent": {"Sn 5s": 36, "O 2p": 7, "P 3p": 5, "Sn 5p": 1, "the rest": 51}, "shares_of_the_highest_filled_state_percent": {"Ti 3d": 84, "O 2p": 11, "P 3p": 1, "the rest": 3}, "shares_of_the_lowest_empty_state_percent": {"Sn 5s": 36, "P 3p": 5, "O 2p": 5, "the rest": 54}, "other_spins_edge_below_the_valence_band_top_eV": 2.73, "other_spins_edge_above_the_conduction_band_bottom_eV": 0.0, "top_and_bottom_have_opposite_spins": false}, "ground_state": {"method": "r²SCAN+U", "program": "our DFT code", "energy_above_hull_meV_per_atom": 47, "magnetic_order": "ferromagnetic", "kind_of_order_is_decided_in_this_method": false}, "notes_on_the_results": {"notes": ["What a shell has below the lowest energy that is counted, as in the 2s bands of N, O and F, is left out, so its count can be short. That limit may run through a band here, so the marks and centres of Sn 5p may depend on it.", "The rest of the states lies in shells that aren't named, such as most elements' outer s, or in no orbital, as between the atoms. At the conduction-band bottom it is so large that the named shells are a poor description. Most metals' empty p shells aren't projected on, so their neighbours' counts and shares take in part of that weight.", "The remaining notes are on the crystal's structure and ground state.", "The magnetic order is undecided, since the lowest states are too close to rank with confidence.", "The electrons with a U may settle in several states, and this is the lowest that a search found in this cell."]}, "run_times": {"this_property": ["Our DFT code, r²SCAN+U single point with density of states (36 atoms, 4×4×4 k-mesh, 8×8×8 k-mesh for the density of states, spin-polarised): 2.9 min on 16 vCPUs (AMD EPYC)."]}}